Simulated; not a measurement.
{"formula": "Fe0.5Mn0.5Si", "space_group": "P2_13", "property": "random alloy", "of": {"alloy": "Fe1-xMnxSi", "x": 0.5}, "method": {"name": "r²SCAN on a special quasirandom cell of 64 atoms, at 0 K and without the entropy of mixing", "program": "The DFT code, and icet 4.0 for the arrangement", "known_error": "We have no test on such alloys, and in our tests on eight alloys of two metals, the mixing energy missed the measured or fitted one by 17 meV per atom on average, and by 48 in Cu–Au."}, "notes": ["In our tests on metals, r²SCAN made strong magnets' moments 14% too large on average, and gave moments to many that have no magnetic order, which can also shift a mixing energy.", "r²SCAN puts the magnetic metals Cr, Fe and Co too low in energy beside many of their compounds, so one that has been made can seem unstable, most of all where that element is among its competing phases. In our tests, the formation energies of CoSb, Co₂P, Zr₂Co, HfCo₂, FeGe, FeSi and Cr₃Si lay about 0.1 to 0.2 eV per atom above measured ones, but those of Pt's alloys with Cr or Fe (CrPt₃, FePt, FePt₃ and Fe₃Pt) lay about as far below."], "structure": {"cell": {"a": 4.497}, "sites": [[{"Fe": 0.5, "Mn": 0.5}, "4a", 0.1108, 0.1108, 0.1108], ["Si", "4a", 0.4048, 0.4048, 0.4048]], "relaxed_in": "r²SCAN", "starting_structure": "one between the relaxed FeSi and MnSi, both begun in the structure of FeSi, which is a calculated one from the Materials Project"}, "values": {"mixing_energy_meV_per_atom": 1.1, "interaction_parameter_eV_per_shared_site": 0.008, "formation_energy_eV_per_atom": -0.303, "net_spin_moment_μB_per_atom": 0.77, "mean_sizes_of_spin_moments_in_atomic_spheres_μB": {"Fe": 1.22, "Mn": 2.18, "Si": 0.1}, "density_g_per_cm3": 6.1, "volume_Å3_per_atom": 11.37, "volume_above_vegards_law_percent": -0.3}, "ground_state": {"method": "r²SCAN", "program": "dft", "energy_above_hull_meV_per_atom": 29}, "notes_on_the_results": {"notes": ["Among measured and predicted phases the hull is of FeSi2 (Cmce), Mn3Fe2Si3 (P6_3/mcm) and Mn5Si3 (P6_3/mcm), and lies 28 meV per atom below the end members in this structure, from which the mixing energy is taken.", "The mixing energy takes the end members on the cell's own k-points, and would be 1.0 meV per atom with them on their usual meshes. In our tests on small cells of metals, the k-points left errors of up to 4 meV per atom in the mixing energy.", "The cell's spins were started in the ferromagnetic order that was found for MnSi. Another cell, which was started in FeSi's order, gave a mixing energy of 16.8 meV per atom, at x = 0.5. No other start was tried, so a lower state may exist, and a real alloy's spins may be disordered. The mixing energy is taken from each end member's own lowest state, which for FeSi is antiferromagnetic.", "The structure is the supercell's average, in FeSi's symmetry, and the atoms lie up to 0.11 Å from its sites. A learned potential took the relaxation's first steps, and DFT finished it.", "The formation energy is relative to ferromagnetic bcc Fe, antiferromagnetic δ-Mn (lower in r²SCAN than its usual form) and diamond Si.", "Another structure of this formula, one from the Materials Project in space group P2_1, lies 8 meV per atom above the crystal."]}, "run_times": {"this_property": ["r²SCAN single point, 11 runs: from 7 s (8 atoms, 5×5×5 k-mesh, spin-polarised) to 62 s (16 atoms, 216 k-points, spin-polarised, light settings) on 4 vCPUs, summing to 3.3 min.", "r²SCAN single point, 12 runs (spin-polarised): from 11 s (8 atoms, 500 k-points, light settings) to 45 s (16 atoms, 216 k-points, light settings) on 16 vCPUs (AMD EPYC), summing to 4.4 min.", "r²SCAN relaxation, 4 runs (8 atoms): from 12 s (432 k-points, spin-polarised, 5 steps) to 61 s (250 k-points, spin-polarised, 7 steps) on 4 vCPUs, summing to 2.3 min.", "r²SCAN relaxation, 6 runs (spin-polarised): from 19 s (8 atoms, 250 k-points, 7 steps) to 40 s (8 atoms, 1,024 k-points, 2 steps) on 16 vCPUs, summing to 2.9 min.", "r²SCAN single point (16 atoms, 432 k-points, spin-polarised, light settings): 3.2 min on 16 vCPUs (AMD EPYC).", "r²SCAN single point with band energies (16 atoms, 512 k-points, bands at 372 k-points, spin-polarised): 83 s on 16 vCPUs (AMD EPYC).", "The learned potential PET-OMat, first guess at the structure, which DFT may not use (8 atoms): 8 s on 4 vCPUs (AMD EPYC).", "r²SCAN single point, 6 runs (8 atoms): from 5 s (5×5×5 k-mesh, spin-polarised) to 62 s (1,152 k-points, spin-polarised) on 4 vCPUs (AMD EPYC), summing to 1.9 min.", "r²SCAN single point, 17 runs (spin-polarised): from 8 s (16 atoms, 6×6×6 k-mesh, light settings) to 8.0 min (64 atoms, 150 k-points) on 16 vCPUs (AMD EPYC), summing to 21 min.", "r²SCAN relaxation, 5 runs (spin-polarised): from 9 s (8 atoms, 432 k-points, 6 steps) to 17 min (64 atoms, 64 k-points, 7 steps) on 16 vCPUs (AMD EPYC), summing to 27 min.", "r²SCAN single point with band energies (8 atoms, 1,024 k-points, bands at 121 k-points, spin-polarised): 9 s on 16 vCPUs (AMD EPYC).", "The learned potential PET-OMat, relaxations of the shaken end members, with the choice of their supercell, 2 runs (64 atoms): 15 s each on 4 vCPUs (AMD EPYC).", "icet and the learned potential PET-OMat, search for a special quasirandom structure, and its relaxation to start DFT from, 2 runs (64 atoms): 20 to 24 s each on 4 vCPUs.", "Together these used 16 vCPU-hours.", "Its runs, timed or not, include those on its pure end members."]}}